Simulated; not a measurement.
{"formula": "Ca2PtAs2", "space_group": "C2/m", "property": "relaxed structure and formation energy", "method": {"name": "r²SCAN", "program": "our DFT code", "known_error": "On compounds other than oxides and halides in our tests, it missed measured formation enthalpies by 0.06 eV per atom and volumes by 1.6% on average. Its competing phases and elements may have used any of our builds. Put on one zero, their energies agreed within 0.13 meV per atom in nine of ten, but about one magnetic run in fifty ended in another state."}, "notes": ["A learned potential took the relaxation's first steps, and DFT finished it. No distortion of lower symmetry was looked for, except any that an order of spins or orbitals brings, so the crystal may be unstable against one.", "The values with spin–orbit coupling rest on a further run, with no atom moved. All the others leave it out. In our tests on six compounds, our DFT code and VASP differed by 0.01 eV per atom on average in the coupling's effect on the formation energy.", "The hull is built from a list of measured and predicted phases of these elements, in the same method. Most of those were relaxed by a learned potential and then loosely by DFT, which in a few left the potential's cell as it was.", "In our tests the cohesive energies of 22 transition metals missed by 0.4 eV per atom on average, and a compound carries its elements' errors in proportion.", "The states at the Fermi level are averaged over about 0.1 eV.", "A label such as Ca1 counts that element's sites, in the structure's order.", "The formation energy is relative to fcc Ca, fcc Pt and black As (not its usual form).", "Our list of phases has no other structure of this formula, so none was compared."], "values": {"formation_energy_eV_per_atom": -1.129, "energy_above_hull_meV_per_atom": 78, "cohesive_energy_eV_per_atom": 4.25, "band_gap_eV": 0.0, "states_at_fermi_level_per_eV_per_atom": 0.31, "unenhanced_sommerfeld_coefficient_mJ_per_K2_per_mol_of_atoms": 0.72, "density_g_per_cm3": 6.27, "volume_Å3_per_atom": 22.51, "magnetic_order": "none", "formation_energy_with_spin_orbit_eV_per_atom": -1.115, "band_gap_with_spin_orbit_eV": 0.0, "states_at_fermi_level_with_spin_orbit_per_eV_per_atom": 0.3, "dimensions_of_bonding": 3, "is_polar": false, "nearest_neighbours_Å": {"Pt–As": 2.46, "Ca–As": 2.92}, "neighbours": {"Ca1": "6 As at 2.92 to 3.13 Å and 2 Pt at 3.08 Å", "Ca2": "7 As at 3.05 to 3.30 Å and 4 Pt (1 at 3.11, 2 at 3.16 and 1 at 3.17 Å)", "Pt": "3 As (2 at 2.46 and 1 at 2.52 Å) and 6 Ca at 3.08 to 3.17 Å [PtAs₃ trigonal plane]", "As1": "2 Pt at 2.46 Å, 1 As at 2.49 Å and 6 Ca at 2.92 to 3.28 Å", "As2": "1 Pt at 2.52 Å, 1 As at 2.72 Å (Pt–As–As 105°) and 7 Ca at 3.07 to 3.30 Å"}, "shortest_distances_of_other_pairs_Å": {"Ca–Ca": 3.47}, "lowest_mixture_of_other_formulas": [{"formula": "CaPtAs", "space_group": "I4_1md", "share_of_atoms": 0.6, "formation_energy_eV_per_atom": -1.153, "structure_is_from": "Alexandria"}, {"formula": "CaAs", "space_group": "P-62m", "share_of_atoms": 0.4, "formation_energy_eV_per_atom": -1.288, "structure_is_from": "the Materials Project"}], "energy_above_that_mixture_meV_per_atom": 78}, "structure": {"cell": {"a": 10.631, "b": 4.356, "c": 10.804, "beta": 115.86}, "sites": [["Ca", "4i", 0.0913, 0, 0.4003], ["Ca", "4i", 0.2949, 0, 0.8599], ["Pt", "4i", 0.4364, 0, 0.1864], ["As", "4i", 0.0282, 0, 0.8994], ["As", "4i", 0.3744, 0, 0.3866]], "relaxed_in": "r²SCAN", "before_relaxation": {"source": "a calculated one from the Alexandria database", "space_group": "C2/m", "cell": {"a": 10.696, "b": 4.39, "c": 10.899, "beta": 116.15}, "sites": [["Ca", "4i", 0.0921, 0, 0.4018], ["Ca", "4i", 0.2933, 0, 0.8595], ["Pt", "4i", 0.4359, 0, 0.1858], ["As", "4i", 0.0223, 0, 0.8955], ["As", "4i", 0.3737, 0, 0.3865]]}}, "notes_on_the_results": {"notes": ["Through its 6 As, Ca1 shares faces with 2 Ca, edges with 9 Ca and 2 Pt, and corners with 10 Ca (Ca–As–Ca 129 to 156°) and 3 Pt. Through its 7 As, Ca2 shares faces with 4 Ca, edges with 7 Ca and 4 Pt, and corners with 10 Ca and 4 Pt. Through its 3 As, Pt shares edges with 6 Ca, and corners with 7 Ca and 2 Pt (Pt–As–Pt 125°).", "No moments survive from a start with parallel spins."]}, "run_times": {"relaxation_and_ground_state": ["The learned potential PET-MAD, first guess at the structure, which DFT may not use (10 atoms): 12 s on 4 vCPUs (AMD EPYC).", "Our DFT code, r²SCAN single point, 2 runs (10 atoms): 14 s (180 k-points, light settings) and 17 s (48 k-points, spin-polarised) on 4 vCPUs (AMD EPYC).", "Our DFT code, r²SCAN single point, 2 runs (10 atoms): 10 s (180 k-points, spin-polarised, light settings) and 16 s (480 k-points) on 16 vCPUs (AMD EPYC).", "Our DFT code, r²SCAN relaxation (10 atoms, 200 k-points, 10 steps): 24 s on 16 vCPUs (AMD EPYC).", "Our DFT code, r²SCAN single point with band energies (10 atoms, 240 k-points, bands at 283 k-points): 21 s on 16 vCPUs (AMD EPYC).", "Our DFT code, r²SCAN single point with density of states (10 atoms, 100 k-points, 800-point k-mesh for the density of states): 16 s on 16 vCPUs (AMD EPYC).", "Our DFT code, r²SCAN+SOC single point with density of states (10 atoms, 100 k-points, 800-point k-mesh for the density of states): 56 s on 16 vCPUs (AMD EPYC).", "Together these used 41 vCPU-minutes."]}}